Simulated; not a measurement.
{"formula": "La6MgGe2S14", "space_group": "P3", "property": "Seebeck coefficient against doping and temperature", "of": {"carriers": "holes"}, "method": {"name": "Boltzmann equation at a constant relaxation time, on HSE06's bands with spin–orbit coupling, as our own script fitted them to its levels and r²SCAN's", "program": "The DFT code and BoltzTraP2 26.3.1", "known_error": "In our only tests with gaps over 1 eV in r²SCAN, on three oxides and TiCoSb, whose gaps reach 2.2 eV, it fell short of all 14 measured coefficients, typically by a third. Our checks add no k-points between the lines that a note describes, so a value can occasionally be off by several times what they show, above all where many bands cross near an edge, as in a supercell."}, "notes": ["Each mass is that of one parabolic band with as many holes and the same conductivity or Seebeck coefficient.", "The values without an axis are for grains of all orientations side by side.", "While one sign of carrier conducts, the coefficient depends on how the relaxation time changes with energy, and not on its length. The second set of values has scattering in proportion to the density of states, which in doped crystals missed measurements by more, nearly always falling short, and sometimes had the wrong sign.", "The highest power factor is sought among the dopings of 10¹⁷ to 10²¹ per cm³ that give the coefficient the carriers' own sign, and leave the Fermi level within 0.5 eV of the gap.", "Doping only moves the Fermi level in the static crystal's bands, which is crude at 10²¹ per cm³. Phonon drag and polarons are left out, and whether the crystal can be so doped or so heated isn't calculated.", "The remaining notes are on the crystal's structure and ground state.", "The gap in r²SCAN is typically 20 to 30% too narrow, by our tests."], "structure": {"cell": {"a": 10.406, "c": 5.838}, "sites": [["La", "3d", 0.1244, 0.357, 0], ["La", "3d", 0.3565, 0.2312, 0.4929], ["Mg", "1a", 0, 0, 0.7607], ["Ge", "1b", "1/3", "2/3", 0.4169], ["Ge", "1c", "2/3", "1/3", 0.9077], ["S", "1b", "1/3", "2/3", 0.7895], ["S", "1c", "2/3", "1/3", 0.2812], ["S", "3d", 0.0865, 0.2443, 0.5237], ["S", "3d", 0.1092, 0.5885, 0.2673], ["S", "3d", 0.244, 0.1601, -0.0004], ["S", "3d", 0.5216, 0.1087, 0.7606]], "relaxed_in": "r²SCAN", "starting_structure": "a calculated one from the Alexandria database"}, "values": {"net_doping_per_cm3": [1e+18, 1e+19, 1e+20, 1e+21], "seebeck_coefficient_microvolt_per_K": {"300 K": [470, 277, 119, 34], "600 K": [588, 391, 208, 75], "900 K": [660, 462, 271, 112]}, "seebeck_coefficient_with_scattering_by_density_of_states_microvolt_per_K": {"300 K": [404, 210, 50, -8], "600 K": [503, 306, 122, -3], "900 K": [571, 373, 181, 23]}, "seebeck_coefficient_by_axis_microvolt_per_K": {"a": {"300 K": [481, 288, 129, 38], "600 K": [596, 399, 214, 81], "900 K": [667, 469, 277, 120]}, "c": {"300 K": [466, 272, 114, 32], "600 K": [584, 388, 206, 72], "900 K": [657, 459, 268, 108]}}, "conductivity_over_relaxation_time_1e18_per_ohm_m_s": {"300 K": [0.038, 0.37, 3.0, 15], "600 K": [0.026, 0.25, 2.2, 13], "900 K": [0.018, 0.17, 1.6, 11]}, "conductivity_over_relaxation_time_by_axis_1e18_per_ohm_m_s": {"a": {"300 K": [0.016, 0.16, 1.4, 6.8], "600 K": [0.012, 0.12, 1.1, 6.2], "900 K": [0.0084, 0.084, 0.79, 5.4]}, "c": {"300 K": [0.081, 0.79, 6.1, 31], "600 K": [0.053, 0.52, 4.6, 26], "900 K": [0.036, 0.36, 3.3, 22]}}, "fermi_level_below_the_valence_band_top_eV": {"300 K": [-0.08, -0.02, 0.07, 0.23], "600 K": [-0.23, -0.11, 0.02, 0.21], "900 K": [-0.41, -0.24, -0.05, 0.18]}, "conductivity_mass_in_electron_masses": {"300 K": [0.74, 0.76, 0.94, 1.9], "600 K": [1.1, 1.1, 1.3, 2.2], "900 K": [1.6, 1.6, 1.7, 2.6]}, "seebeck_mass_in_electron_masses": {"300 K": [0.83, 0.84, 0.96, 1.1], "600 K": [1.0, 1.0, 1.1, 1.3], "900 K": [1.2, 1.2, 1.2, 1.4]}, "highest_power_factor_over_relaxation_time_1e10_W_per_m_K2_s": {"300 K": 4.2, "600 K": 11, "900 K": 16}, "doping_at_that_power_factor_per_cm3": {"300 K": 9e+19, "600 K": 2e+20, "900 K": 4e+20}, "seebeck_coefficient_at_that_power_factor_microvolt_per_K": {"300 K": 127, "600 K": 150, "900 K": 167}, "gap_of_these_bands_eV": 2.81}, "ground_state": {"method": "r²SCAN", "program": "dft", "energy_above_hull_meV_per_atom": 0, "magnetic_order": "none"}, "notes_on_the_results": {"notes": ["The bands are r²SCAN's, corrected by a fit to HSE06's own levels at 33 k-points. Near the edges the fit misses a point that is left out of it by about 4 meV, on average.", "The bands have a gap of 2.81 eV, against a gap of 2.30 eV in r²SCAN with spin–orbit coupling. HSE06 places f bands only roughly, so these results would be unreliable if the narrow f bands of La lay near a band edge, which this calculation doesn't tell.", "Within 0.3 eV of their top, the valence bands have maxima at Γ (one valley), at Γ (one valley, 0.12 eV lower) and at Γ (one valley, 0.27 eV lower).", "The sums count the calculated bands' states within 1.2 eV of the band edges, with BoltzTraP2's limit on the Fermi function's argument (fd._FD_XMAX) set to 60. For the second set, our script finds the mean squared velocity at each energy in bins of 0.005 meV, on up to eight randomly shifted k-meshes.", "BoltzTraP2 interpolated the bands from 442 k-points that symmetry leaves distinct, and misses further points near the edges by about 2 meV. The crystal's lattice planes lie up to 9.0 Å apart, so each k-point near a band edge was put on a line of 16 across the zone, at right angles to those planes. As a check, the sums were repeated with lines of half as many, with other random shifts. That changes the given tables of Seebeck coefficients and conductivities by 3% or less, with a coefficient's size taken as at least 86 μV/K and at most 500."]}, "run_times": {"this_property": ["r²SCAN+SOC single point with band energies, 6 runs (23 atoms, 24 k-points): from 18 s (bands at 4 k-points) to 2.4 min (bands at 41 k-points) on 16 vCPUs, summing to 8.2 min.", "Gaussian-process model of a hybrid's correction to the bands, 3 runs: 2 s each on 4 vCPUs (AMD EPYC), summing to 6 s.", "HSE06+SOC single point with band energies, 4 runs (23 atoms, 9 k-points, light settings): from 7.4 min (bands at 6 k-points) to 13 min (bands at 9 k-points) on 32 vCPUs (Intel Xeon), summing to 42 min.", "r²SCAN+SOC single point with band energies, 6 runs (23 atoms, 24 k-points): from 2.8 min to 7.0 min (both of those: bands at 61 k-points) on 16 vCPUs (Intel Xeon), summing to 26 min.", "BoltzTraP2, band interpolation and Boltzmann transport, 2 runs (23 atoms, 32 bands): 39 s (206 irreducible k-points) and 44 s (442 irreducible k-points) on 4 vCPUs (Intel Xeon).", "BoltzTraP2, band interpolation and search for valleys (23 atoms, 32 bands, 83 irreducible k-points): 5 s on 4 vCPUs (Intel Xeon).", "Together these used 31 vCPU-hours."]}}